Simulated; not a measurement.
{"formula": "SmYGeI2", "space_group": "P3m1", "property": "band gap", "method": {"name": "HSE06, without phonons or spin–orbit coupling", "program": "our DFT code", "known_error": "We have no test on a narrow gap among heavy atoms with 4f electrons in the core, and in our tests on 56 compounds of Tl, Pb or Bi, HSE06 without spin–orbit coupling missed the measured gap by 0.5 eV on average, and was usually too wide."}, "notes": ["Real 4f levels can lie within the gap, and absorb light below it.", "The remaining notes are on the crystal's structure and ground state.", "Sm is calculated as trivalent, with its 4f electrons held in the core, so their moment and levels are left out. Its PAW file is pslibrary's, regenerated with an added f projector that was set by agreement with VASP.", "Sm's empty 4f level may really lie below the conduction band, and narrow the gap. Sm is really divalent in salts such as its diiodide, but is held trivalent here. So this crystal may really lie above a mixture that holds Sm²⁺.", "The ground state's values with spin–orbit coupling are our DFT code's without it, plus the changes that VASP finds in r²SCAN, since our DFT code can't add it with our PAW files that hold 4f electrons in the core."], "caution": "Some of these results are doubtful; see the notes after them.", "values": {"band_gap_eV": 0.47, "gap_type": "indirect", "valence_top_at": "Γ", "conduction_bottom_at": "M", "least_direct_gap_eV": 0.87, "least_direct_gap_at": "M", "band_gap_with_spin_orbit_eV": null}, "structure": {"cell": {"a": 4.252, "c": 10.648}, "sites": [["Sm", "1a", 0, 0, 0], ["Y", "1b", "1/3", "2/3", 0.2962], ["Ge", "1c", "2/3", "1/3", 0.1506], ["I", "1a", 0, 0, 0.4821], ["I", "1b", "1/3", "2/3", 0.8077]], "relaxed_in": "r²SCAN+rVV10", "starting_structure": "a calculated one from the Open Quantum Materials Database"}, "ground_state": {"method": "r²SCAN+rVV10", "program": "our DFT code", "energy_above_hull_meV_per_atom": 3, "band_gap_eV": 0.29, "band_gap_with_spin_orbit_eV": 0.18, "magnetic_order_without_4f_moments": "none"}, "notes_on_the_results": {"notes": ["The gap with spin–orbit coupling isn't calculated, since our PAW files with 4f electrons in the core are only scalar-relativistic. The change that VASP finds in the ground state's gap can't stand in for it, since that gap is closed or may be inverted.", "Spin–orbit coupling, which is left out, may narrow this gap, or close or invert one so narrow.", "The remaining notes are on the crystal's structure and ground state.", "The ground state's band edges weren't searched for again with spin–orbit coupling, so its gap with that may be too wide."]}, "run_times": {"this_property": ["Our DFT code, HSE06 single point with band energies, 2 runs (5 atoms, 144 k-points): 2.6 min (bands at 3 k-points) and 2.7 min (bands at 6 k-points) on 16 vCPUs (Intel Xeon)."]}}